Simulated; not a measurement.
{"formula": "CsRbAuAs", "space_group": "P2_1/m", "property": "spin–orbit splittings at the band edges", "method": {"name": "r²SCAN with spin–orbit coupling", "program": "dft", "known_error": "In our tests on 11 semiconductors with no atom heavier than tellurium, r²SCAN's split-off energies were typically 5% under the measured ones (in Carrier and Wei, arXiv:cond-mat/0403409), while its gaps are usually too narrow, and its spin splittings have had only one test against measurement (Sakano et al., arXiv:1205.3005)."}, "notes": ["The bands, and so the gap, were made self-consistent with spin–orbit coupling, with no atom moved.", "The crystal has an inversion, which with time reversal keeps every level twofold, so no band's spins are split.", "Coordinates of k are in the reciprocal axes of the conventional cell."], "caution": "The crystal's structure or ground state is in some doubt; see the notes after the results.", "values": {"r²SCAN_gap_without_the_coupling_eV": 1.03, "r²SCAN_gap_with_the_coupling_eV": 0.97, "valence_top_at": "Γ", "conduction_bottom_at": "zone-boundary point k = (0, 0, 0.5)", "valence_spin_splitting_meV": 0, "valence_spin_splitting_coefficient_α_eV_Å": 0, "conduction_spin_splitting_meV": 0, "conduction_spin_splitting_coefficient_α_eV_Å": 0}, "structure": {"cell": {"a": 6.37, "b": 6.495, "c": 6.879, "beta": 108.59}, "sites": [["Cs", "2e", 0.4573, 0.25, 0.833], ["Rb", "2e", 0.8103, 0.25, 0.5076], ["Au", "2a", 0, 0, 0], ["As", "2e", 0.2205, 0.25, 0.2619]], "relaxed_in": "r²SCAN+rVV10", "starting_structure": "a calculated one from the Open Quantum Materials Database"}, "ground_state": {"method": "r²SCAN+rVV10", "program": "dft", "energy_above_hull_meV_per_atom": 1, "magnetic_order": "none"}, "notes_on_the_results": {"notes": ["Without the coupling, neither edge is a threefold level that lies clear of the other bands, so no split-off energy is given.", "The remaining notes are on the crystal's structure and ground state.", "At its size, the gap in r²SCAN+rVV10 is typically 20 to 40% too narrow, by our tests, and can be under half the real one."]}, "run_times": {"this_property": ["r²SCAN single point, 2 runs (8 atoms): 10 s (36 k-points) and 25 s (150 k-points) on 4 vCPUs (Intel Xeon).", "r²SCAN single point with band energies, 2 runs (8 atoms, 36 k-points): 14 s (bands at 21 k-points) and 24 s (bands at 86 k-points) on 4 vCPUs (Intel Xeon).", "r²SCAN+SOC single point with band energies (8 atoms, 36 k-points, with a search for the band edges over many further k-points): 17 s on 16 vCPUs (Intel Xeon).", "Together these used 9.4 vCPU-minutes."]}}